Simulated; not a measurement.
{"formula": "Y2NiRuO6", "space_group": "P2_1/c", "property": "magnetic ground state among collinear orders", "method": {"name": "r²SCAN+U (U = 2.4 eV on Ni)", "program": "dft", "known_error": "On oxides and halides with a U in our tests, it told rightly whether a magnet has a net moment or is an antiferromagnet in 158 of 184, missed measured ordered moments by 0.3 μB on average, and gave an order to 10 of 11 that really have none. Its competing phases and elements may have used one too. Put on one zero, their energies agreed within 0.13 meV per atom in nine of ten, but about one magnetic run in fifty ended in another state."}, "notes": ["The moments are spins alone, and a site's is that within a sphere whose radius is about 0.4 of its atom's shortest bond. That holds only a third to three quarters of a 4d or 5d ion's spin.", "A label such as O3 counts that element's sites, in the structure's order."], "caution": "Some of these results are doubtful; see the notes after them.", "values": {"magnetic_order": "ferrimagnetic", "kind_of_order_is_decided_in_this_method": true, "net_moment_μB_per_formula_unit": 0.0, "site_moments_μB": {"Ni": 1.64, "Ru": -1.07, "O3": -0.07}, "list_of_orders": [{"order": "the ground state's order (spins opposed in all of the Ni–Ru pairs at 3.76 Å, all at 3.89 Å and none of the Ni–Ni pairs at 5.24 Å)", "energy_meV_per_magnetic_atom": -32}, {"order": "spins opposed in half of the Ni–Ru pairs at 3.76 Å, half at 3.89 Å and all of the Ni–Ni pairs at 5.24 Å", "energy_meV_per_magnetic_atom": -32}, {"order": "spins opposed in all of the Ni–Ru pairs at 3.76 Å, half at 3.89 Å and none of the Ni–Ni pairs at 5.24 Å", "energy_meV_per_magnetic_atom": -31}, {"order": "parallel spins", "energy_meV_per_magnetic_atom": 0}]}, "structure": {"cell": {"a": 5.251, "b": 5.737, "c": 9.182, "beta": 125.24}, "sites": [["Y", "4e", 0.2216, 0.0795, 0.7495], ["Ni", "2a", 0, 0, 0], ["Ru", "2d", 0.5, 0, 0.5], ["O", "4e", 0.1286, 0.1899, 0.443], ["O", "4e", 0.2591, 0.6949, 0.4392], ["O", "4e", 0.3779, 0.0429, 0.2562]], "relaxed_in": "r²SCAN+U (U = 2.4 eV on Ni)", "starting_structure": "a calculated one from the Materials Project"}, "ground_state": {"method": "r²SCAN+U", "program": "dft", "energy_above_hull_meV_per_atom": 12}, "notes_on_the_results": {"notes": ["By their coarse meshes of k-points, the list's energies can be several meV off.", "Spins are opposed in all of the Ni–Ru pairs at 3.75 Å and in all at 3.89 Å. The pairs that O bridges at over 140° are Ni–O–Ru at 3.89 Å (142 to 143°), all opposed.", "This is the lowest state found from 22 collinear starts. The list's distances and energies, per Ni or Ru atom, are from rougher runs with fewer k-points, on the structure relaxed from parallel spins. With the two compared states relaxed and with the full k-points, this state lies 34 meV per Ni or Ru atom below parallel spins. The list leaves out further states, from −31 up.", "The electrons with a U may settle in several states, and this is the lowest that a search found in this cell.", "The crystal has moments on Ru, which has no U, and in our tests on such compounds the gap in r²SCAN+U was typically a third of HSE06's.", "The ground state leaves out spin–orbit coupling, which is strong on Ru, and can change or remove the moments, and with them the order and any gap."]}}